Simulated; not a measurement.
{"formula": "K3Au3Cl8", "space_group": "C2/c", "property": "electric field gradients and quadrupole couplings", "method": {"name": "r²SCAN+rVV10", "program": "dft", "known_error": "These runs use's own PAW data, which differ from the ground state's."}, "notes": ["The gradients are for atoms at rest. Vzz is the tensor's principal value of largest size. A coupling is the size of eQVzz/h, for the isotope's tabulated quadrupole moment Q (Stone, IAEA, INDC(NDS)-0833, 2021). A site's number counts its element's sites in the structure's order.", "Spin–orbit coupling is left out, which can move the gradients at and beside Au. In our tests it moved some heavy elements' by next to nothing, and Bi's in Bi₂Se₃ by over half."], "caution": "Some of these results are doubtful; see the notes after them.", "structure": {"cell": {"a": 11.429, "b": 7.386, "c": 17.683, "beta": 99.15}, "sites": [["K", "4e", 0, 0.0307, 0.25], ["K", "8f", 0.1825, 0.4889, 0.0789], ["Au", "4a", 0, 0, 0], ["Au", "8f", 0.1078, 0.489, 0.8048], ["Cl", "8f", 0.0222, 0.2753, 0.8735], ["Cl", "8f", 0.07, 0.2279, 0.4263], ["Cl", "8f", 0.1915, 0.0419, 0.0684], ["Cl", "8f", 0.2099, 0.3029, 0.2432]], "relaxed_in": "r²SCAN+rVV10", "starting_structure": "a guess, made by putting other elements into another crystal's structure, and relaxing or resizing it with learned potentials"}, "values": {"sites": {"K1": {"Vzz_1e21_V_per_m2": 0.8, "asymmetry": 0.8, "isotope": "39K", "quadrupole_coupling_size_MHz": 1.16, "highest_NQR_line_MHz": 0.641}, "K2": {"Vzz_1e21_V_per_m2": 1.4, "asymmetry": 0.7, "isotope": "39K", "quadrupole_coupling_size_MHz": 2.04, "highest_NQR_line_MHz": 1.1}, "Au1": {"Vzz_1e21_V_per_m2": -2.56, "asymmetry": 0.95, "Vzz_axis": "at 28° to its shortest bond (to Cl)", "isotope": "197Au", "quadrupole_coupling_size_MHz": 33.8, "highest_NQR_line_MHz": 19.3}, "Au2": {"Vzz_1e21_V_per_m2": -32.5, "asymmetry": 0.19, "Vzz_axis": "towards a neighbouring Cl", "isotope": "197Au", "quadrupole_coupling_size_MHz": 429, "highest_NQR_line_MHz": 216}, "Cl1": {"Vzz_1e21_V_per_m2": 17.8, "asymmetry": 0.12, "isotope": "35Cl", "quadrupole_coupling_size_MHz": 35.2, "highest_NQR_line_MHz": 17.6}, "Cl2": {"Vzz_1e21_V_per_m2": 24.3, "asymmetry": 0.16, "isotope": "35Cl", "quadrupole_coupling_size_MHz": 48.0, "highest_NQR_line_MHz": 24.1}, "Cl3": {"Vzz_1e21_V_per_m2": 26.3, "asymmetry": 0.1, "isotope": "35Cl", "quadrupole_coupling_size_MHz": 51.9, "highest_NQR_line_MHz": 26.0}, "Cl4": {"Vzz_1e21_V_per_m2": 18.3, "asymmetry": 0.14, "isotope": "35Cl", "quadrupole_coupling_size_MHz": 36.2, "highest_NQR_line_MHz": 18.2}}}, "ground_state": {"method": "r²SCAN+rVV10", "program": "dft", "energy_above_hull_meV_per_atom": 9, "magnetic_order": "none"}, "notes_on_the_results": {"notes": ["By Löwdin's projections in the DFT code, Au1's d orbitals hold 9.33 electrons, and dxy + dx²−y² − (dxz + dyz)/2 − dz² is +0.09, with z along the axis of Vzz; Au2's d orbitals hold 9.63 electrons, and dxy + dx²−y² − (dxz + dyz)/2 − dz² is +0.26, with z along the axis of Vzz. These counts move charge from anions to cations, so they compare only between sites with like neighbours, and to about 0.03 electron. A positive imbalance makes Vzz more positive, but uneven p orbitals, which aren't counted, often outweigh it.", "The gradient at Au1 and Au2 is less sure than the known error says. Those of linear gold(I) were 11 to 38% too small, and those of square-planar gold(III) up to 1.9 mm/s off, most of all where the measured one is near zero.", "Where the asymmetry is near 1, Vzz's sign and axis say little.", "The remaining notes are on the crystal's structure and ground state.", "The ground state's band edges weren't searched for again with spin–orbit coupling, so its gap with that may be too wide.", "In r²SCAN+rVV10, a gap as narrow as this crystal's is often half the real one, or less."]}, "run_times": {"this_property": ["r²SCAN+rVV10 single point with electric field gradients (28 atoms, 64 k-points): 1.9 min on 4 vCPUs (Intel Xeon).", "r²SCAN+rVV10 single point (28 atoms, 64 k-points): 24 s on 16 vCPUs (AMD EPYC).", "Together these used 14 vCPU-minutes."]}}